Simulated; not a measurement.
{"formula": "BaMg2MnSe4", "space_group": "Cmcm", "property": "effective masses", "method": {"name": "r²SCAN+rVV10 without spin–orbit coupling or phonons, as the bare bands' conductivity masses, averaged over each edge's carriers at 300 K", "program": "The DFT code and BoltzTraP2 26.3.1", "known_error": "We have no test on magnets, whose masses depend strongly on the functional."}, "notes": ["A carrier's mass is the harmonic mean over directions.", "The distance to the next band is the least at one k-point, among the states within 0.1 eV of the edge.", "The masses are averaged over magnetic domains.", "The moments are held in their order, which a real crystal may have lost at 300 K. Another order, even of nearly the same energy, can halve or double a heavy mass.", "The remaining notes are on the crystal's structure and ground state.", "Without a U, the gap in r²SCAN+rVV10 of a compound with moments on an open d shell can be several times too narrow.", "r²SCAN+rVV10 can choose the wrong magnetic order, or give one to a crystal that really has none."], "structure": {"cell": {"a": 4.092, "b": 13.781, "c": 13.846}, "sites": [["Ba", "4c", 0, 0.1216, 0.25], ["Mg", "8f", 0, 0.3746, 0.0499], ["Mn", "4c", 0, 0.8447, 0.25], ["Se", "4a", 0, 0, 0], ["Se", "4c", 0, 0.4431, 0.25], ["Se", "8f", 0, 0.2594, 0.607]], "relaxed_in": "r²SCAN+rVV10", "starting_structure": "a calculated one from the Alexandria database"}, "values": {"electron_mass_mₑ": 0.93, "electron_masses_by_direction_mₑ": {"along a": 0.6, "along b": 1.2, "along c": 1.4}, "electron_density_of_states_mass_mₑ": 0.94, "effective_density_of_conduction_states_at_300_K_per_cm3": 2.3e+19, "distance_to_the_next_conduction_band_of_its_spin_eV": 0.06, "hole_mass_mₑ": 1.6, "hole_masses_by_direction_mₑ": {"along c": 0.63, "along a": 4.0, "along b": 14}, "hole_density_of_states_mass_mₑ": 2.8, "effective_density_of_valence_states_at_300_K_per_cm3": 1.2e+20, "distance_to_the_next_valence_band_of_its_spin_eV": 0.14}, "ground_state": {"method": "r²SCAN+rVV10", "program": "dft", "energy_above_hull_meV_per_atom": 83, "magnetic_order": "antiferromagnetic"}, "notes_on_the_results": {"notes": ["The magnetic cell is twice as large as the crystal's primitive cell. That folds the bands, so the next band can be the same one, brought from another wavevector."]}, "run_times": {"this_property": ["r²SCAN+rVV10 single point with band energies, 6 runs (32 atoms, 48 k-points, spin-polarised): from 44 s (bands at 7 k-points) to 4.3 min (bands at 320 k-points) on 16 vCPUs (AMD EPYC), summing to 17 min.", "BoltzTraP2, band interpolation and Boltzmann transport (32 atoms, 16 bands, 499 irreducible k-points): 24 s on 4 vCPUs (AMD EPYC).", "Together these used 4.7 vCPU-hours."]}}